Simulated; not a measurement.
{"formula": "Mg2FeCo3", "space_group": "R-3m", "property": "orbital make-up of the electronic states", "method": {"name": "r²SCAN, with Löwdin's projections of the states", "program": "our DFT code", "known_error": "In our tests on 61 crystals, our DFT code and VASP agreed within 0.05 eV on a centre and 1 point on a share nine times in ten, but another choice of orbitals often changes a share by 10 to 60% of itself, and typically moves a centre by 0.1 eV, or by 0.3 for an early metal's d and 0.7 for a metal's p."}, "notes": ["Our DFT code projects the states on free atoms' orbitals, made orthogonal by Löwdin's method, and our own script averages over energy, so counts and shares are approximate.", "A shell's centre is the mean energy of the middle 80% of its filled states, over all its element's atoms, and its marks are the means around their 10% and 90% points. Its count includes its share of the bonds, so a formally empty shell has one too.", "Energies are from the Fermi level, and states are counted down to −12 eV. A shell may have gaps between its marks, so its centre is a mean and needn't be a level. Weight in a distant band can pull a mark far out, and the centre too.", "Densities of states are of both spins, and are converged to about 5%, except beside narrow peaks and in dips. Those at the Fermi level are averaged over about 0.1 eV, so beside a steep edge they take in its tail.", "The rest of the states lies in shells that aren't named, such as most elements' outer s, or in no orbital, as between the atoms. Most metals' empty p shells aren't projected on, so their neighbours' counts and shares take in part of that weight.", "The remaining notes are on the crystal's structure and ground state.", "r²SCAN puts the magnetic metals Cr, Fe and Co too low in energy beside many of their compounds, so one that has been made can seem unstable, most of all where that element is among its competing phases.", "r²SCAN can give a metal moments that are too large, or that the real one lacks, and can choose the wrong order."], "structure": {"cell": {"a": 4.862, "c": 11.921}, "sites": [["Mg", "6c", 0, 0, 0.3767], ["Fe", "3a", 0, 0, 0], ["Co", "9d", 0.5, 0, 0.5]], "relaxed_in": "r²SCAN", "starting_structure": "a calculated one from the Alexandria database"}, "values": {"filled_shells": {"Fe 3d": {"electrons_per_atom": 6.8, "centre_eV": -2.88, "lower_mark_eV": -4.6, "upper_mark_eV": -0.9}, "Co 3d": {"electrons_per_atom": 7.9, "centre_eV": -2.6, "lower_mark_eV": -4.3, "upper_mark_eV": -0.9}}, "states_at_the_fermi_level_per_eV_per_atom": 0.57, "mean_states_per_eV_per_atom_in_ranges_from_the_fermi_level": {"−1.5 to 0 eV": 0.81, "−0.3 to 0 eV": 0.65, "0 to 0.3 eV": 0.56, "0 to 1.5 eV": 0.84}, "shares_at_the_fermi_level_percent": {"Co 3d": 50, "Fe 3d": 20, "the rest": 30}, "states_at_the_fermi_level_per_eV_per_atom_of_its_element": {"Fe 3d": 0.69, "Co 3d": 0.56}}, "ground_state": {"method": "r²SCAN", "program": "our DFT code", "energy_above_hull_meV_per_atom": 99, "magnetic_order": "ferromagnetic"}, "notes_on_the_results": {"notes": ["Within 1.5 eV of the Fermi level the density of states, per eV and atom and averaged over about 0.1 eV, is highest (1.16) at +1.00 eV. Within 1.5 eV of the Fermi level it is lowest (0.54) at +0.20 eV."]}, "run_times": {"this_property": ["Our DFT code, r²SCAN single point with density of states (6 atoms, 9×9×9 k-mesh, 17×17×17 k-mesh for the density of states, spin-polarised): 31 s on 16 vCPUs (AMD EPYC)."]}}